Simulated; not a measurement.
{"material": "amorphous Sn₆₈Al₁₉Zn₇Ga₆ oxide", "family": "amorphous oxide semiconductors", "design": {"base": "Sn", "second": "Ga", "second_percent": 6, "third": "Zn", "third_percent": 7, "fourth": "Al", "fourth_percent": 19}, "nominal_atomic_percent": {"Al": 6.77, "Ga": 2.14, "O": 64.35, "Sn": 24.24, "Zn": 2.5}, "method": "One cell of this glass, which learned potentials quenched from the melt and DFT then relaxed. One cell's values scatter about the glass's. Springs kept the hot anions from pairing. So fast a quench leaves more disorder than a real glass has, and the composition may really crystallise or unmix. VASP then calculated the cells in r²SCAN+rVV10 at one k-point, without spin. A cell counts as relaxed if no force is over 0.15 eV/Å. A learned potential proposes how the ions follow a strain or a field, and directions in which it slides are pinned. That can leave one cell's modulus a fifth too high. The moduli are Voigt's averages, an upper bound. Neighbours are counted within 1.32 times the cation's usual distance to its three nearest anions, and their means are over the cations. The mean bond length averages each kind of bond's median. The formation energy is from the elements' crystals and molecules, whose runs had their own cutoff and k-meshes, with no correction. The electrons' responses are plain r²SCAN's. ε∞ is from our DFT code, by perturbation theory on a 3×3×3 mesh, with the cells as VASP had relaxed them. The ions' part of κ is VASP's, with Born charges from a finite field at one k-point. The spectrum is VASP's, of independent electrons on a 3×3×3 mesh, with the empty bands raised by HSE06's shift. Tauc's line is fitted where α is 30,000 to 200,000 per cm, and no gap is given where it ends well below the cells' lowest transitions. The index is at 633 nm, from our DFT code's ε∞, with that spectrum's dispersion.", "check_against_measurements": {"summary": "Against measurements on dense films and bulk glasses of oxides and oxynitrides, this method's mean error, and its root-mean-square error in a change, were: density 1% low and 5% (45 cases); Young's modulus 18% low and 21% (29 cases); index 1% high and 3% (34 cases); dielectric constant κ 3% low and 37% (76 cases); Tauc gap 13% low and 23% (31 cases, and 1 with no value). Over amorphous materials of all sorts, they were 1% high and 2% for 50 bond lengths, and 1% high and 13% for 53 coordination numbers. No formation energy or thermal conductivity was compared. Those cases had ε∞ from VASP's finite field at one k-point, so the index and κ with our DFT code's ε∞ haven't been compared with measurements.", "properties": {"density": {"bar": "met", "least_change_taken_as_resolved": "12%"}, "Young's modulus": {"bar": "missed, with an error in a change of 21% (23% among films), against a bar of 11% and 64% for predicting no change", "least_change_taken_as_resolved": "26%"}, "refractive index": {"bar": "missed, with an error in a change of 4.1% among films, against a bar of 3.5% and 19% for predicting no change", "least_change_taken_as_resolved": "7%"}, "dielectric constant κ": {"bar": "missed, with an error in a change of 37% (45% among films), against a bar of 15% and 90% for predicting no change", "least_change_taken_as_resolved": "57%"}, "mean bond length": {"bar": "missed, with an error in a change of 2.7% among films, against a bar of 2% and 22% for predicting no change", "least_change_taken_as_resolved": "4%"}, "mean coordination number": {"bar": "missed, with an error in a change of 13% (15% among films), against a bar of 10% and 69% for predicting no change", "least_change_taken_as_resolved": "17%"}}}, "atoms_in_the_cell": {"Al": 6, "Ga": 2, "O": 63, "Sn": 24, "Zn": 3}, "density_g_per_cm3": 5.886, "youngs_modulus_gpa": 141.245, "mean_coordination": 5.371, "mean_bond_length_angstrom": 2.012, "formation_energy_ev_per_atom": -1.956, "static_dielectric_constant": 12.587, "refractive_index": 2.032, "bulk_modulus_gpa": 121.609, "shear_modulus_gpa": 54.058, "electronic_dielectric_constant": 3.958, "hse06_gap_between_levels_at_gamma_ev": 2.584, "failures": [], "structure_from_the_learned_potential": {"cubic_cell_side_angstrom": 10.71, "positions_angstrom": {"Al": [[1.522, 4.891, 9.189], [8.487, 8.025, 1.851], [4.409, 2.613, 1.708], [6.049, 5.784, 6.704], [5.609, 8.811, 7.266], [6.176, 0.198, 5.755]], "Ga": [[6.872, 3.16, 7.123], [8.967, 10.466, 4.066]], "O": [[9.698, 1.437, 3.864], [9.199, 7.098, 3.326], [4.944, 10.012, 8.699], [7.85, 0.754, 2.001], [1.804, 8.53, 5.765], [4.776, 9.805, 5.797], [7.056, 0.63, 9.566], [4.665, 2.733, 10.661], [0.17, 1.576, 9.259], [1.426, 6.023, 2.146], [0.581, 0.904, 1.733], [2.97, 0.376, 10.008], [0.033, 4.175, 8.293], [9.902, 7.432, 0.872], [7.398, 6.805, 0.809], [1.344, 3.096, 6.095], [9.565, 4.466, 2.371], [5.235, 1.615, 3.026], [9.351, 5.147, 5.686], [6.445, 7.871, 8.843], [1.628, 5.892, 7.607], [3.098, 3.883, 1.746], [6.186, 1.935, 5.767], [7.045, 5.05, 7.965], [9.188, 6.982, 8.716], [6.205, 7.44, 6.064], [0.038, 0.963, 6.456], [4.18, 6.554, 1.958], [1.17, 3.259, 3.372], [8.842, 4.72, 10.355], [2.22, 0.08, 7.436], [8.393, 9.243, 0.191], [3.916, 8.071, 7.662], [1.675, 5.769, 5.044], [7.142, 10.45, 4.37], [2.388, 0.653, 4.551], [4.034, 4.124, 4.491], [6.901, 8.605, 2.573], [3.839, 7.353, 4.664], [5.395, 10.361, 0.63], [4.63, 9.409, 3.223], [5.815, 5.269, 10.22], [5.373, 2.661, 8.217], [9.221, 2.114, 0.497], [1.868, 9.085, 2.801], [0.73, 3.903, 0.102], [6.508, 4.435, 5.72], [8.37, 2.402, 7.896], [3.047, 1.344, 1.659], [0.356, 9.781, 0.07], [6.95, 10.07, 7.062], [1.192, 8.504, 8.371], [2.893, 8.599, 0.066], [6.562, 6.049, 3.468], [4.412, 5.468, 7.302], [2.569, 3.378, 8.662], [9.495, 9.514, 2.514], [7.759, 3.452, 3.793], [3.127, 5.444, 9.942], [0.906, 6.387, 10.186], [9.652, 9.737, 8.239], [10.072, 9.37, 5.088], [5.715, 3.825, 2.131]], "Sn": [[6.156, 10.578, 2.518], [9.528, 3.029, 9.457], [6.628, 9.436, 10.023], [3.075, 9.518, 4.515], [5.72, 7.822, 4.063], [1.43, 1.904, 7.813], [9.519, 0.158, 0.927], [7.594, 6.161, 9.52], [4.457, 4.242, 9.063], [0.383, 9.686, 6.812], [5.81, 3.26, 4.203], [10.311, 8.263, 9.658], [2.937, 9.439, 8.808], [10.352, 5.511, 0.91], [0.396, 4.861, 6.405], [2.118, 10.282, 1.117], [5.039, 1.114, 9.644], [0.763, 1.712, 4.673], [5.886, 5.663, 1.499], [8.531, 5.31, 3.907], [2.547, 4.857, 3.469], [1.491, 2.646, 1.448], [2.643, 6.723, 0.68], [2.96, 6.797, 6.432]], "Zn": [[8.654, 2.58, 2.367], [0.128, 8.32, 3.523], [8.321, 0.397, 7.997]]}}, "structure_relaxed_by_dft": {"cubic_cell_side_angstrom": 10.71, "positions_angstrom": {"Al": [[1.525, 4.896, 9.203], [8.482, 8.03, 1.846], [4.411, 2.612, 1.709], [6.049, 5.791, 6.699], [5.6, 8.811, 7.262], [6.168, 0.197, 5.761]], "Ga": [[6.881, 3.172, 7.121], [8.956, 10.452, 4.07]], "O": [[9.683, 1.433, 3.873], [9.19, 7.092, 3.316], [4.941, 10.016, 8.691], [7.843, 0.746, 1.999], [1.807, 8.524, 5.764], [4.757, 9.82, 5.805], [7.057, 0.641, 9.562], [4.681, 2.731, 10.667], [0.182, 1.582, 9.272], [1.439, 6.03, 2.158], [0.58, 0.9, 1.742], [2.957, 0.394, 9.994], [0.034, 4.187, 8.305], [9.898, 7.436, 0.871], [7.397, 6.812, 0.804], [1.335, 3.092, 6.103], [9.58, 4.466, 2.379], [5.23, 1.617, 3.026], [9.363, 5.137, 5.679], [6.439, 7.87, 8.845], [1.634, 5.894, 7.62], [3.099, 3.882, 1.758], [6.188, 1.935, 5.772], [7.052, 5.055, 7.957], [9.186, 6.989, 8.713], [6.186, 7.446, 6.053], [0.031, 0.953, 6.466], [4.22, 6.598, 1.937], [1.166, 3.251, 3.378], [8.844, 4.73, 10.361], [2.234, 0.078, 7.423], [8.393, 9.249, 0.192], [3.912, 8.072, 7.66], [1.668, 5.758, 5.051], [7.127, 10.443, 4.373], [2.361, 0.645, 4.529], [4.039, 4.129, 4.496], [6.897, 8.605, 2.57], [3.829, 7.338, 4.65], [5.391, 10.358, 0.623], [4.62, 9.409, 3.218], [5.825, 5.253, 10.217], [5.37, 2.66, 8.212], [9.221, 2.116, 0.494], [1.872, 9.079, 2.791], [0.733, 3.91, 0.105], [6.515, 4.451, 5.706], [8.38, 2.405, 7.897], [3.053, 1.339, 1.654], [0.361, 9.778, 0.079], [6.949, 10.064, 7.064], [1.194, 8.506, 8.375], [2.905, 8.607, 0.064], [6.565, 6.041, 3.461], [4.417, 5.467, 7.304], [2.57, 3.38, 8.674], [9.494, 9.509, 2.511], [7.763, 3.446, 3.792], [3.133, 5.443, 9.958], [0.912, 6.393, 10.193], [9.657, 9.733, 8.245], [10.062, 9.346, 5.093], [5.71, 3.826, 2.14]], "Sn": [[6.147, 10.576, 2.518], [9.531, 3.037, 9.46], [6.634, 9.445, 10.014], [3.071, 9.518, 4.512], [5.701, 7.802, 4.036], [1.446, 1.895, 7.822], [9.518, 0.16, 0.929], [7.596, 6.163, 9.518], [4.457, 4.244, 9.064], [0.383, 9.676, 6.808], [5.814, 3.258, 4.207], [10.317, 8.263, 9.659], [2.938, 9.442, 8.806], [10.357, 5.519, 0.921], [0.4, 4.862, 6.42], [2.12, 10.282, 1.113], [5.04, 1.117, 9.638], [0.745, 1.713, 4.682], [5.896, 5.654, 1.489], [8.53, 5.304, 3.907], [2.537, 4.843, 3.482], [1.49, 2.643, 1.449], [2.653, 6.734, 0.691], [2.962, 6.794, 6.431]], "Zn": [[8.647, 2.574, 2.361], [0.13, 8.312, 3.512], [8.34, 0.403, 7.983]]}}, "run_times": ["r²SCAN response to a field in our DFT code, 4 runs (98 to 101 atoms): 27 to 29 s each on one H100."]}